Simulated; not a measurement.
{"formula": "TaTe4I", "space_group": "P-1", "property": "point defect", "of": {"defect": "Se on I's site"}, "method": {"name": "HSE06 supercell at one k-point, with the atoms held where r²SCAN+rVV10 left them after a search in PBEsol, and corrected for its size", "program": "VASP 6.6.1, with our DFT code for the band gap and the permittivities, and pydefect 0.10.1 for the correction", "known_error": "Only two deep acceptors' levels were checked, which were 0.06 and 0.13 eV deeper than measured; it binds localised holes less deeply than our study in r²SCAN, by up to 2 eV in the widest gaps."}, "notes": ["Only the nearest neighbours are listed, so longer bonds may be left out."], "caution": "Some of these results are doubtful; see the notes after them.", "structure": {"cell": {"a": 6.729, "b": 7.918, "c": 8.568, "alpha": 112.53, "beta": 102.53, "gamma": 101.03}, "sites": [["Ta", "2i", 0.2495, 0.0013, 0.4989], ["Te", "2i", 0.0315, 0.8773, 0.7069], ["Te", "2i", 0.1198, 0.3288, 0.6704], ["Te", "2i", 0.3836, 0.8568, 0.1916], ["Te", "2i", 0.4614, 0.7483, 0.5751], ["I", "2i", 0.2489, 0.4004, 0.0728]], "relaxed_in": "r²SCAN+rVV10", "starting_structure": "a calculated one from the Materials Project"}, "values": {"host_band_gap_eV": 0.68, "stable_charges": [1, 0, -1], "transition_levels": [{"charges": "+1/0", "above_valence_band_eV": 0.29, "below_conduction_band_eV": 0.39}, {"charges": "0/-1", "above_valence_band_eV": 0.3, "below_conduction_band_eV": 0.37}]}, "ground_state": {"method": "r²SCAN+rVV10", "program": "our DFT code", "energy_above_hull_meV_per_atom": 0, "magnetic_order": "none"}, "notes_on_the_results": {"notes": ["Charges from +1 to −1 were calculated, in a supercell of 48 atoms whose images lie 11.3 Å apart. There, at one mean-value k-point, away from Γ, VASP relaxed ten defect structures with PBEsol, and then, with r²SCAN+rVV10, the best at each charge that the defect held. A relaxation stops, often at its first step in the second functional, once it is predicted to gain under 4 meV more in the first or 8 meV in the second, and that gain is counted. One that runs out of steps may have up to 50 meV left. The size correction (after Kumagai and Oba) uses a static permittivity of 10 to 39 by axis, from our DFT code's perturbation theory with r²SCAN. That functional gives this crystal a direct gap of only 0.50 eV, so the permittivity is a rough one, from a coarse k-mesh that avoids the points of high symmetry.", "VASP then ran HSE06 on three of the defect's structures and on the perfect cell, with the atoms held. Those are the states that were stable in r²SCAN or might become so, and the hybrid hasn't tested any other charge. The valence-band top is the perfect cell's highest level, moved by r²SCAN's step from its k-point to the true top, and the gap of 0.7 eV is HSE06's by our DFT code. These values leave out spin–orbit coupling, which narrows the ground state's gap by 0.08 eV.", "As the Fermi level rises through the gap, the defect's charge goes from +1 to 0, then −1. (+1/0) lies 0.29 eV above the valence-band top and 0.39 eV below the conduction-band bottom. (0/−1) lies 0.30 eV above the valence-band top and 0.37 eV below the conduction-band bottom.", "Counting from the valence-band top, the study from r²SCAN+rVV10's energies, in the same gap, has (+1/0) at 0.07 eV; (0/−1) at 0.21 eV. That study's energy at a charge of 0 isn't plain r²SCAN's, whose self-interaction tends to spread a carrier. The trapped hole's energy is taken from its orbital, as calculated in the same structure without that carrier.", "At a charge of −1, it has 2 Te at 2.70 Å, where I had 2 Te at 3.16 to 3.23 Å, and lies 0.3 Å off the site. At a charge of 0, with one unpaired electron and 46% of the atoms' spin on one Te, it has 2 Te at 2.58 to 2.79 Å, where I had 2 Te at 3.16 to 3.23 Å, and lies 0.3 Å off the site. At a charge of +1, it has 1 I at 2.55 Å and 2 Te at 2.97 Å, where I had 2 Te at 3.16 to 3.23 Å, and lies 1.1 Å off the site.", "The charge 0 is stable by only 0.01 eV, which is within this method's error, so it may not be stable at all.", "The remaining notes are on the crystal's structure and ground state.", "In r²SCAN+rVV10, a gap as narrow as this crystal's is often half the real one, or less."]}, "run_times": {"this_property": ["Our DFT code, r²SCAN single point (12 atoms, 36 k-points): 15 s on 4 vCPUs (AMD EPYC).", "Our DFT code, r²SCAN single point (12 atoms, 120 k-points): 14 s on 16 vCPUs (AMD EPYC).", "Our DFT code, r²SCAN single point with band energies, 3 runs (12 atoms, 72 k-points): from 12 s (bands at 30 k-points) to 35 s (bands at 204 k-points) on 16 vCPUs (AMD EPYC), summing to 64 s.", "Our DFT code, HSE06 single point with band energies (12 atoms, 48 k-points, bands at 5 k-points): 3.3 min on 32 vCPUs (AMD EPYC).", "Our DFT code, HSE06 single point (12 atoms, 48 k-points): 2.1 min on 32 vCPUs (AMD EPYC).", "Our DFT code, r²SCAN single point with band energies (12 atoms, 60 k-points, bands at 4 k-points): 28 s on 4 vCPUs (AMD EPYC).", "Our DFT code, r²SCAN DFPT permittivity and Born charges with their ground state (12 atoms, 36 k-points): 7.5 min on 16 vCPUs (AMD EPYC).", "Our DFT code, r²SCAN DFPT Γ-point phonons with their ground state (12 atoms, 36 k-points): 67 s on 16 vCPUs (AMD EPYC).", "pydefect, finite-size charge corrections, 18 runs: 2 to 4 s each on 4 vCPUs, summing to 62 s.", "Its runs, timed or not, include those on the perfect crystal, and the semilocal search for the defect's structures."]}}